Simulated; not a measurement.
{"formula": "C6H4CuN2O10", "space_group": "C2/c", "property": "magnetic ground state among collinear orders", "method": {"name": "r²SCAN+rVV10", "program": "dft", "known_error": "On insulators without a U in our tests, it told rightly whether a magnet has a net moment or is an antiferromagnet in 124 of 135, missed measured ordered moments by 0.4 μB on average, and gave an order to 9 of 22 that really have none. Its competing phases and elements may have used any of our builds. Put on one zero, their energies agreed within 0.13 meV per atom in nine of ten, but about one magnetic run in fifty ended in another state."}, "notes": ["The moments are spins alone, and a site's is that within a sphere whose radius is about 0.4 of its atom's shortest bond.", "A label such as O2 counts that element's sites, in the structure's order.", "Without a U, the gap in r²SCAN+rVV10 of a compound with moments on an open d shell can be several times too narrow."], "caution": "Some of these results are doubtful; see the notes after them.", "values": {"magnetic_order": "ferromagnetic", "kind_of_order_is_decided_in_this_method": false, "net_moment_μB_per_formula_unit": 1.0, "magnetisation_T": 0.053, "site_moments_μB": {"Cu": 0.72, "O2": 0.05}, "list_of_orders": [{"order": "parallel spins", "energy_meV_per_magnetic_atom": 0}, {"order": "spins opposed in all of the Cu–Cu pairs at 4.76 Å, none at 6.50 Å and none at 7.84 Å", "energy_meV_per_magnetic_atom": 0.0}, {"order": "spins opposed in half of the Cu–Cu pairs at 4.76 Å, all at 6.50 Å and all at 7.84 Å", "energy_meV_per_magnetic_atom": 0.0}, {"order": "spins opposed in none of the Cu–Cu pairs at 4.76 Å, all at 6.50 Å and half at 7.84 Å", "energy_meV_per_magnetic_atom": 0.4}]}, "structure": {"cell": {"a": 16.234, "b": 6.501, "c": 9.513, "beta": 118.61}, "sites": [["Cu", "4e", 0, -0.0076, 0.25], ["C", "8f", 0.1527, 0.228, 0.4634], ["C", "8f", 0.1882, 0.1489, 0.3499], ["C", "8f", 0.2165, 0.3217, 0.6076], ["O", "8f", 0.0571, 0.227, 0.9112], ["O", "8f", 0.0682, 0.196, 0.4219], ["O", "8f", 0.1077, 0.4631, 0.6695], ["O", "8f", 0.1294, 0.0592, 0.2279], ["O", "8f", 0.2401, 0.3559, 0.8624], ["N", "8f", 0.186, 0.3832, 0.7197], ["H", "8f", 0.0088, 0.3176, 0.9095], ["H", "8f", 0.0926, 0.1774, 0.0212]], "relaxed_in": "r²SCAN+rVV10", "starting_structure": "a measured one from the Crystallography Open Database"}, "ground_state": {"method": "r²SCAN+rVV10", "program": "dft", "energy_above_hull_meV_per_atom": 464}, "notes_on_the_results": {"notes": ["By their coarse meshes of k-points, the list's energies can be several meV off.", "The lowest orders that were compared lie within 1 meV per magnetic atom of each other, so in this method the crystal would order only below about 10 K, if at all, unless other pairs of spins couple more strongly.", "Its volume ends 6% smaller than in the measured structure from which it began. The calculation leaves out thermal and zero-point expansion.", "The magnetic order is undecided, since the lowest states are too close to rank with confidence. One of them has opposed spins and no net moment, and the values are for another.", "This is the lowest state found from ten collinear starts. The list's distances and energies, per Cu, are from rougher runs with fewer k-points, on the structure relaxed from parallel spins. With the full k-points, and relaxed only where that promised a gain, the best other state lies within 0.1 meV per Cu of it. In the rougher runs, an opposed order at +0.8 meV per Cu has a gap in r²SCAN+rVV10 that is 0.13 eV wider than parallel spins'. The list leaves out further states, from +0.4 up."]}}